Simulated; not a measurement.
{"formula": "YRh4Ge2", "space_group": "Pnma", "property": "relaxed structure and formation energy", "method": {"name": "r²SCAN", "program": "dft", "known_error": "On alloys and other crystals with few anions or none in our tests, it missed measured formation enthalpies by 0.05 eV per atom and volumes by 1.5% on average. Its competing phases and elements may have used one too. Put on one zero, their energies agreed within 0.13 meV per atom in nine of ten, but about one magnetic run in fifty ended in another state."}, "notes": ["A learned potential took the relaxation's first steps, and DFT finished it. No distortion of lower symmetry was looked for, except any that an order of spins or orbitals brings, so the crystal may be unstable against one.", "The hull is built from a list of measured and predicted phases of these elements, in the same method. Most of those were relaxed by a learned potential and then loosely by DFT, which in a few left the potential's cell as it was.", "In our tests the cohesive energies of 22 transition metals missed by 0.4 eV per atom on average, and a compound carries its elements' errors in proportion.", "The states at the Fermi level are averaged over about 0.1 eV.", "A label such as Rh1 counts that element's sites, in the structure's order.", "The formation energy is relative to hcp Y (ferromagnetic in r²SCAN, unlike the real metal; the moments lower it by about 40 meV per atom), fcc Rh and diamond Ge.", "Our list of phases has no other structure of this formula, so none was compared."], "structure": {"cell": {"a": 11.398, "b": 4.182, "c": 9.128}, "sites": [["Y", "4c", 0.1741, 0.25, 0.1503], ["Rh", "4c", 0.0021, 0.25, 0.8847], ["Rh", "4c", 0.1543, 0.25, 0.4963], ["Rh", "4c", 0.2308, 0.25, 0.8129], ["Rh", "4c", 0.4388, 0.25, 0.1719], ["Ge", "4c", 0.3617, 0.25, 0.4147], ["Ge", "4c", 0.4414, 0.25, 0.8818]], "relaxed_in": "r²SCAN", "before_relaxation": {"source": "a calculated one from the Materials Project", "space_group": "Pnma", "cell": {"a": 11.548, "b": 4.233, "c": 9.174}, "sites": [["Y", "4c", 0.1746, 0.25, 0.149], ["Rh", "4c", 0.0016, 0.25, 0.885], ["Rh", "4c", 0.1551, 0.25, 0.4969], ["Rh", "4c", 0.2309, 0.25, 0.8122], ["Rh", "4c", 0.4402, 0.25, 0.1711], ["Ge", "4c", 0.3612, 0.25, 0.4143], ["Ge", "4c", 0.4406, 0.25, 0.882]]}}, "values": {"formation_energy_eV_per_atom": -0.792, "energy_above_hull_meV_per_atom": 0, "cohesive_energy_eV_per_atom": 5.6, "band_gap_eV": 0.0, "states_at_fermi_level_per_eV_per_atom": 0.37, "unenhanced_sommerfeld_coefficient_mJ_per_K2_per_mol_of_atoms": 0.88, "density_g_per_cm3": 9.86, "volume_Å3_per_atom": 15.54, "magnetic_order": "none", "dimensions_of_bonding": 3, "is_polar": false, "nearest_neighbours_Å": {"Rh–Ge": 2.38, "Y–Rh": 2.78}, "neighbours": {"Y": "11 Rh at 2.78 to 3.19 Å and 5 Ge (2 at 3.03, 1 at 3.22 and 2 at 3.25 Å) [1 more Ge at 3.61 Å]", "Rh1": "4 Ge (1 at 2.43, 1 at 2.53 and 2 at 2.62 Å), 5 Rh (1 at 2.69, 2 at 2.93 and 2 at 2.97 Å) and 3 Y (2 at 2.92 and 1 at 3.12 Å)", "Rh2": "4 Ge (1 at 2.48, 2 at 2.58 and 1 at 2.67 Å), 6 Rh at 2.84 to 3.02 Å and 3 Y (1 at 3.17 and 2 at 3.19 Å)", "Rh3": "3 Ge (1 at 2.48 and 2 at 2.52 Å), 6 Rh at 2.69 to 3.12 Å and 3 Y (2 at 2.78 and 1 at 3.15 Å)", "Rh4": "4 Ge (1 at 2.38, 2 at 2.55 and 1 at 2.65 Å), 7 Rh at 2.84 to 3.12 Å and 2 Y at 3.02 and 3.13 Å", "Ge1": "7 Rh at 2.38 to 2.62 Å and 2 Y at 3.03 Å [1 more Y at 3.22 Å]", "Ge2": "8 Rh at 2.48 to 2.67 Å and 2 Y at 3.25 Å"}, "shortest_distances_of_other_pairs_Å": {"Ge–Ge": 3.29}, "lowest_mixture_of_other_formulas": [{"formula": "Y2Rh12Ge7", "space_group": "P-6", "share_of_atoms": 0.72, "formation_energy_eV_per_atom": -0.753, "structure_is_from": "Alexandria"}, {"formula": "Y3Rh7Ge4", "space_group": "C2/m", "share_of_atoms": 0.16, "formation_energy_eV_per_atom": -0.919, "structure_is_from": "Alexandria"}, {"formula": "YRh2", "space_group": "Fd-3m", "share_of_atoms": 0.12, "formation_energy_eV_per_atom": -0.774, "structure_is_from": "the Materials Project"}], "energy_above_that_mixture_meV_per_atom": -10}, "notes_on_the_results": {"notes": ["The relaxed crystal is itself among the listed phases, one from the Materials Project, and the Materials Project or the COD lists a sample in its space group.", "No lower state came from starting with parallel spins."]}, "run_times": {"relaxation_and_ground_state": ["The learned potential PET-MAD, first guess at the structure, which DFT may not use (28 atoms): 11 s on 4 vCPUs (AMD EPYC).", "r²SCAN single point (28 atoms, 24 k-points, spin-polarised): 52 s on 4 vCPUs (AMD EPYC).", "r²SCAN single point, 4 runs (28 atoms): from 13 s (84 k-points, light settings) to 27 s (216 k-points) on 16 vCPUs (AMD EPYC), summing to 93 s.", "r²SCAN relaxation (28 atoms, 96 k-points, 6 steps): 39 s on 16 vCPUs (AMD EPYC).", "r²SCAN single point with band energies (28 atoms, 120 k-points, bands at 117 k-points): 50 s on 16 vCPUs (AMD EPYC).", "Together these used 53 vCPU-minutes."]}}